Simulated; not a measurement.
{"step": "Ti(C6H6)* → Ti(cyclo[CCHCHCHCHCH])* + H*", "abbreviations": {"C6H6": "benzene, C6H6"}, "face": "TiN(100)", "about": "Part of a network of reactions for the thermal atomic layer deposition of TiN on itself. The slab was cut from the crystal at rev-vdW-DF2's lattice (a = 4.230 Å), and is 6.4 Å thick, with its lowest 50% of atoms held and N and Ti outermost. In rev-vdW-DF2 it had the lowest surface energy of 6 endings with the film's own formula, of 6 low-index faces that aren't polar, each in its smallest cell. In rev-vdW-DF2's tests of this slab with Cl, CO and an adatom, a finer k-mesh than the energies' moved an energy of adsorption by up to 0.03 eV (1.4%), a wider cell (where the site was the same) by 0.010 eV (0.5%), and more held layers by 0.12 eV (6.2%), where the percentages are of those energies' mean size. Its low work function can bring the program's warning of density in the vacuum, but 7.5 Å more vacuum moved the energies of NH₃, NH₂ and Br by under 0.001 eV (0.1% of their binding). Vibrations are taken on a rigid slab, so by the reduced mass the stretch of a bond to one of its N, other than H's, can be a quarter or more too low.", "method": "Plane-wave PAW DFT in our DFT code. rev-vdW-DF2 made the structures and vibrations, from starts that learned potentials proposed, and r²SCAN+rVV10, optB88-vdW and RPBE are single points on those structures. optB88-vdW is close kin to rev-vdW-DF2, so their agreement shows little, and RPBE has no dispersion, so it binds large fragments too weakly. A star marks what is adsorbed. Each fragment is alone in its cell on a clean face, where a film that grows is crowded and rough. Energies are electronic, with no zero-point energy unless they say so. The slab is Ti48N48, with its lowest 48 atoms held, in a cell of 1.07 nm² by 25 Å, with a dipole correction. Its k-mesh is 2×2 shifted for structures and 3×3 for energies, which are extrapolated from a Gaussian smearing of 0.2 eV. Each energy had a search for lower electronic states. rev-vdW-DF2's also tested for a magnet, and the other methods have spin only where it found one. Wavenumbers are with the slab held still, so by the reduced mass the stretch of a bond to one of its atoms is too low, by up to about half where that atom is much the lighter. Reactants and products are each at their lowest found, and apart, from runs that aren't among those timed here. Atoms count as bonded within 1.22 times the sum of their covalent radii plus 0.1 Å, and hollows of different stacking aren't told apart.", "search": "The learned potential PET-MAD began 18 scans and 40 guesses with the bonds half made, and refined the lowest, which it also tried at 24 other places. Another learned potential climbed from 32 copies of the lowest tops. DFT tried 2 of the lowest paths, and a lower one may exist. Moves between sites and conformers are taken to be faster than the step. One calculator jumped between all these structures, which is the likely cause of any warning on its trajectory's energy.", "known_errors": ["Against 15 barriers of small molecules on Ru, Rh, Ir and NiAl, derived from measurements (three are those of functionals that match molecular beams, one of them RPBE), the mean absolute error was 0.41 eV (46% of the mean size) in rev-vdW-DF2, 0.50 (55%) in r²SCAN+rVV10, 0.35 (39%) in optB88-vdW and 0.16 (18%) in RPBE. On average rev-vdW-DF2 put the 7 from the gas 0.56 eV (77%) too low, the 5 splittings on the surface 0.29 eV (31%) too low and the 3 recombinations 0.28 eV (22%) too high. In rev-vdW-DF2, 29 differences between them of over 0.2 eV (0.87 on average) were 58% off, and 86% had the right sign. So rev-vdW-DF2 missed our pass mark (0.2 eV and 25%, with differences under 50% off and 85% right in sign). RPBE met it. Trends between faces are barely tested. No measured case had a halogen, a precursor or a large ligand, or was on Mo or a silicide.", "In all 26 whole reactions that were checked against tabulated enthalpies (of metal halides, carbonyls and RuO₄), all four methods put the way from the gaseous precursor to the film too far uphill, by a mean 1.6 to 1.9 eV a molecule (47% to 57% of the mean size). Their spread doesn't show this error, and how it's shared among the steps is unknown.", "A random 162 steps were searched again on PET-MAD alone, about three times as hard and from another seed. In rev-vdW-DF2 its top was over 0.1 eV lower (about 14% of a typical barrier) in 24, and that much higher in 11. Only 10 of the lower ones were converged saddles that lead to the products, and those were at most 0.5 eV lower.", "As a test of the program alone, VASP made r²SCAN+rVV10 single points on the same structures for 1099 steps of smaller fragments without spin. Its barriers differed from our DFT code's by a mean 0.004 eV (0.6% of their mean size), and by at most 0.03."], "outcome": "The top is a saddle that was converged on DFT's forces, with a negative curvature along its mode. DFT relaxations from its two sides gave the structures before and after it. Those could stop at 0.05 eV/Å, so either may be a shelf and no true minimum.", "top_above_the_reactants_eV": {"rev-vdW-DF2": 1.53, "r²SCAN+rVV10": 1.53, "optB88-vdW": 1.62, "RPBE": 1.75, "range": "0.22 eV, 14% of their mean size (0.09 eV without RPBE)"}, "reaction_energy_eV": {"rev-vdW-DF2": 1.08, "r²SCAN+rVV10": 0.92, "optB88-vdW": 1.01, "RPBE": 1.17, "range": "0.25 eV, 24% of their mean size (0.16 eV without RPBE)", "signs": "agree"}, "rates": {"about": "By transition-state theory, at kT/h over the highest in free energy of the top and the two sides, with no tunnelling, diffusion or count of equivalent paths. Where two fragments meet, a constant is per site, and is to be multiplied by both coverages. The adsorbate's atoms vibrate harmonically on a rigid slab, with imaginary modes and those under 50 cm⁻¹ raised to that, which understates the entropy of what is loosely bound.", "°C": [200, 300, 400], "forward": {"rev-vdW-DF2_zero_point_change_to_the_top_eV": -0.15, "rev-vdW-DF2_prefactor_over_the_top_at_300_°C_per_s": "1.6e+12", "log10_rate_constant_per_s": {"rev-vdW-DF2": [-2.5, 0.1, 1.9], "r²SCAN+rVV10": [-2.5, 0.1, 1.9], "optB88-vdW": [-3.5, -0.7, 1.2], "RPBE": [-4.9, -1.9, 0.3], "range": [2.4, 2.0, 1.6], "range_without_RPBE": [1.0, 0.8, 0.7]}}, "backward": {"rev-vdW-DF2_zero_point_change_to_the_top_eV": 0.02, "rev-vdW-DF2_prefactor_over_the_top_at_300_°C_per_s": "2.7e+12", "log10_rate_constant_per_s": {"rev-vdW-DF2": [7.4, 8.2, 8.9], "r²SCAN+rVV10": [5.7, 6.9, 7.7], "optB88-vdW": [5.7, 6.9, 7.7], "RPBE": [6.1, 7.2, 8.0], "range": [1.7, 1.3, 1.2], "range_without_RPBE": [1.7, 1.3, 1.2]}}}, "in_rev-vdW-DF2": {"apart": {"Ti(C6H6)*": "Ti to 1 N and 4 Ti", "Ti(cyclo[CCHCHCHCHCH])*": "Ti to 1 N and 4 Ti; C to 1 Ti", "H*": "H to 1 Ti"}, "along_the_path": {"before": {"eV_against_the_top_on_the_structures_mesh": -1.54, "parting_C2–H3_Å": 1.09, "bonded": "Ti to 1 N and 4 Ti"}, "top": {"eV_against_the_top_on_the_structures_mesh": 0.0, "parting_C2–H3_Å": 1.68, "bonded": "Ti to 1 N and 4 Ti; C to 1 Ti; H to 1 N and 1 Ti"}, "after": {"eV_against_the_top_on_the_structures_mesh": -0.15, "parting_C2–H3_Å": 2.28, "bonded": "Ti to 1 N and 4 Ti; C to 1 Ti; H to 1 N"}}, "at_the_top": {"bonds_to_the_slab_Å": {"Ti1–N(s)": [1.97], "Ti1–Ti(s)": [2.75, 3.0, 3.0, 3.14], "C2–Ti(s)": [2.23], "H3–N(s)": [1.25], "H3–Ti(s)": [1.93]}, "own_bonds_Å": {"Ti1–C2": 2.1, "Ti1–C4": 2.3, "C2–C4": 1.46, "Ti1–C6": 2.39, "C4–C6": 1.4, "Ti1–C8": 2.35, "C6–C8": 1.43, "Ti1–C10": 2.39, "C8–C10": 1.43, "Ti1–C12": 2.3, "C2–C12": 1.46, "C10–C12": 1.4}, "bader_charge_e": 0.33, "bader_charges_e": {"Ti1": 1.14, "C2": -0.55, "C4": -0.14, "C6": -0.11, "C8": -0.2, "C10": -0.11, "C12": -0.14}, "work_function_eV": {"clean": 3.17, "with_it": 3.35}, "d_band_centre_of_the_bonded_atoms_when_clean_eV": 0.79, "moment_of_the_cell_μB": 0.34, "largest_move_of_a_slab_atom_Å": 0.12, "wavenumbers_cm-1": "1205i 63 95 102 127 160 211 296 333 345 363 443 593 602 621 713 778 794 871 905 934 967 979 984 1046 1101 1137 1215 1297 1371 1371 1413 1457 1494 3060 3061 3076 3077 3122", "structure_Å": "Ti1 0.00 0.00 1.94; C2 -2.05 -0.41 2.20; H3 -3.35 -0.67 1.18; C4 -1.43 -1.54 2.89; H5 -1.64 -2.55 2.55; C6 -0.46 -1.33 3.87; H7 0.09 -2.19 4.28; C8 -0.10 -0.02 4.28; H9 0.69 0.14 5.02; C10 -0.93 1.06 3.87; H11 -0.76 2.06 4.27; C12 -1.91 0.87 2.88; H13 -2.50 1.73 2.55; Ti(s) -1.88 -0.37 -0.03; Ti(s) -0.25 2.18 -0.11; Ti(s) 2.33 0.48 -0.11; Ti(s) 0.61 -2.11 -0.11; N(s) 0.22 0.05 -0.01; N(s) -4.00 -0.80 0.11"}}, "run_times": ["a search for a fragment's poses with the learned potential PET-MAD (109 atoms): 695 s on 16 vCPUs (AMD EPYC).", "a search for a step's saddles with the learned potential PET-MAD (109 atoms): 1,409 s on 16 vCPUs (Intel Xeon).", "rev-vdW-DF2 search for a saddle and its ends in our DFT code, with the learned potential PET-MAD choosing the steps (109 atoms): 2,929 s on 16 vCPUs (Intel Xeon).", "rev-vdW-DF2 relaxation of a slab in our DFT code (96 atoms): 72 s on 16 vCPUs (Intel Xeon).", "rev-vdW-DF2 single point on a slab in our DFT code, with a search for lower electronic states, 2 runs (96 atoms): 53 to 339 s each on 16 vCPUs (AMD EPYC, Intel Xeon).", "r²SCAN+rVV10 single point on a slab in our DFT code, with a search for lower electronic states (96 atoms): 141 s on 16 vCPUs (AMD EPYC).", "optB88-vdW single point on a slab in our DFT code, with a search for lower electronic states (96 atoms): 53 s on 16 vCPUs (AMD EPYC).", "RPBE single point on a slab in our DFT code, with a search for lower electronic states (96 atoms): 125 s on 16 vCPUs (Intel Xeon).", "searches for saddles and their ends with a learned potential, and not DFT (109 atoms): 14 s on one shared H100.", "rev-vdW-DF2 single point on a slab in our DFT code, with a search for lower electronic states (109 atoms): 523 s on 32 vCPUs (Intel Xeon).", "r²SCAN+rVV10 single point on a slab in our DFT code, with a search for lower electronic states (109 atoms): 408 s on 32 vCPUs (Intel Xeon).", "optB88-vdW single point on a slab in our DFT code, with a search for lower electronic states (109 atoms): 418 s on 32 vCPUs (AMD EPYC).", "RPBE single point on a slab in our DFT code, with a search for lower electronic states (109 atoms): 249 s on 32 vCPUs (AMD EPYC).", "rev-vdW-DF2 force constants of an adsorbate by finite differences in our DFT code, 3 runs (109 atoms): 720 to 1,040 s each on 16 vCPUs (AMD EPYC)."]}